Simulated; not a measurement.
{"formula": "Cs2LiMn(CN)6", "space_group": "Fm-3m", "property": "altermagnetism and spin splitting", "method": {"name": "r²SCAN", "program": "dft", "known_error": "Its classing of a given order agreed with a second analysis for all 137 antiferromagnets in our tests, so it is as sure as the calculated order and structure."}, "notes": ["These values belong to the calculated collinear order, which may well not be the real one, and another order would have others.", "The remaining notes are on the crystal's structure and ground state.", "r²SCAN can choose the wrong magnetic order, or give one to a crystal that really has none."], "caution": "The crystal's structure or ground state is in some doubt; see the notes after the results.", "values": {"is_altermagnet": false, "largest_spin_moment_within_a_sphere_μB": 1.63}, "structure": {"cell": {"a": 10.624}, "sites": [["Cs", "8c", 0.25, 0.25, 0.25], ["Li", "4a", 0, 0, 0], ["Mn", "4b", 0.5, 0.5, 0.5], ["C", "24e", 0.3154, 0, 0], ["N", "24e", 0.2058, 0, 0]], "relaxed_in": "r²SCAN", "starting_structure": "a measured one from the Crystallography Open Database"}, "ground_state": {"method": "r²SCAN", "program": "dft", "energy_above_hull_meV_per_atom": 164, "magnetic_order": "antiferromagnetic"}, "notes_on_the_results": {"notes": ["In the calculated order, spins are opposed in 2/3 of the Mn–Mn pairs at 7.51 Å and in none at 10.62 Å. The real crystal's pattern can be another.", "It isn't an altermagnet, since a translation takes one spin's atoms to the other's, which makes the two spins' bands the same at every k-point. None of the orders that were searched is one.", "The remaining notes are on the crystal's structure and ground state.", "In its magnetic order, a distortion strains the crystal by up to 0.2% and shifts atoms by up to 0.02 Å, which is averaged out in the structure that is given.", "Without a U, the gap in r²SCAN of a compound with moments on an open d shell can be several times too narrow."]}}